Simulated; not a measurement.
{"formula": "CsSrAlSe3", "space_group": "Cmcm", "property": "relaxed structure and formation energy", "method": {"name": "r²SCAN+rVV10", "program": "dft"}, "notes": ["A learned potential took the relaxation's first steps, and DFT finished it. No distortion of lower symmetry was looked for, except any that an order of spins or orbitals brings, so the crystal may be unstable against one.", "The hull is built from a list of measured and predicted phases of these elements, in the same method. Most of those were relaxed by a learned potential and then loosely by DFT, which in a few left the potential's cell as it was.", "A label such as Se1 counts that element's sites, in the structure's order.", "The formation energy is relative to bcc Cs, fcc Sr (ferromagnetic in r²SCAN+rVV10, unlike the real metal; the moments lower that metal by about 8 meV per Sr atom), fcc Al and trigonal Se.", "Our list of phases has no other structure of this formula, so none was compared.", "The gap in r²SCAN+rVV10 is typically 20 to 30% too narrow, by our tests."], "structure": {"cell": {"a": 4.208, "b": 15.923, "c": 11.954}, "sites": [["Cs", "4c", 0, 0.266, 0.25], ["Sr", "4a", 0, 0, 0], ["Al", "4c", 0, 0.5495, 0.25], ["Se", "4c", 0, 0.9558, 0.25], ["Se", "8f", 0, 0.3744, 0.5827]], "relaxed_in": "r²SCAN+rVV10", "before_relaxation": {"source": "a calculated one from the Open Quantum Materials Database", "space_group": "Cmcm", "cell": {"a": 4.258, "b": 16.315, "c": 12.175}, "sites": [["Cs", "4c", 0, 0.2611, 0.25], ["Sr", "4a", 0, 0, 0], ["Al", "4c", 0, 0.5462, 0.25], ["Se", "4c", 0, 0.9543, 0.25], ["Se", "8f", 0, 0.3781, 0.5851]]}}, "values": {"formation_energy_eV_per_atom": -1.644, "energy_above_hull_meV_per_atom": 77, "cohesive_energy_eV_per_atom": 4.07, "band_gap_eV": 2.16, "gap_is_direct": true, "least_direct_gap_eV": 2.16, "density_g_per_cm3": 4.02, "volume_Å3_per_atom": 33.38, "magnetic_order": "none", "dimensions_of_bonding": 3, "is_polar": false, "nearest_neighbours_Å": {"Al–Se": 2.34, "Sr–Se": 3.07, "Cs–Se": 3.66}, "neighbours": {"Cs": "8 Se (4 at 3.66, 2 at 3.68 and 2 at 4.34 Å), 2 Al at 4.04 Å and 2 Cs at 4.21 Å [1 more Se at 4.94 Å]", "Sr": "6 Se at 3.07 Å [SrSe₆ octahedron, angles 81 to 99°]", "Al": "4 Se (2 at 2.34 and 2 at 2.58 Å) [AlSe₄ tetrahedron, uneven bonds, angles 107 to 118°]", "Se1": "2 Al at 2.58 Å (109° apart), 2 Sr at 3.07 Å and 2 Cs at 3.68 Å", "Se2": "1 Al at 2.34 Å, 2 Sr at 3.07 Å and 3 Cs (2 at 3.66 and 1 at 4.34 Å)"}, "shortest_distances_of_other_pairs_Å": {"Sr–Al": 3.74}, "lowest_mixture_of_other_formulas": [{"formula": "CsAlSe2", "space_group": "C2/c", "share_of_atoms": 0.667, "formation_energy_eV_per_atom": -1.388, "structure_is_from": "OQMD"}, {"formula": "SrSe", "space_group": "Fm-3m", "share_of_atoms": 0.333, "formation_energy_eV_per_atom": -2.388, "structure_is_from": "the Materials Project"}], "energy_above_that_mixture_meV_per_atom": 77}, "notes_on_the_results": {"notes": ["Through its 6 Se, Sr shares edges with 2 Sr and 4 Al, and corners with 2 Sr (Sr–Se–Sr 154°). Through its 4 Se, Al shares edges with 4 Sr, and corners with 2 Al (Al–Se–Al 109°). That count leaves out Cs.", "No moments survive from a start with parallel spins.", "The band gap is direct, at Γ."], "on_the_method": {"known_error": "On compounds with a large volume per atom in our tests, it missed measured formation enthalpies by 0.06 eV per atom and volumes by 1.7% on average. Its competing phases and elements may have used any of our builds. Put on one zero, their energies agreed within 0.13 meV per atom in nine of ten, but about one magnetic run in fifty ended in another state."}}, "run_times": {"relaxation_and_ground_state": ["The learned potential PET-MAD, first guess at the structure, which DFT may not use (12 atoms): 11 s on 4 vCPUs (AMD EPYC).", "r²SCAN+rVV10 single point, 2 runs (12 atoms): 16 s (120 k-points) and 22 s (24 k-points, spin-polarised) on 4 vCPUs (Intel Xeon).", "r²SCAN+rVV10 relaxation (12 atoms, 24 k-points, 6 steps): 28 s on 4 vCPUs (Intel Xeon).", "r²SCAN+rVV10 single point with band energies (12 atoms, 24 k-points, bands at 49 k-points): 19 s on 16 vCPUs (Intel Xeon).", "r²SCAN+rVV10 single point with band energies (12 atoms, 24 k-points, bands at 4 k-points): 14 s on 4 vCPUs (Intel Xeon).", "Together these used 11 vCPU-minutes."]}}